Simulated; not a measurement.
{"formula": "CuScZrS4", "space_group": "Imma", "property": "effective masses", "method": {"name": "HSE06 without spin–orbit coupling or phonons, as the bare bands' conductivity masses, averaged over each edge's carriers at 300 K", "program": "dft"}, "notes": ["The remaining notes are on the crystal's structure and ground state.", "r²SCAN puts Cu's and Ag's filled d levels too high, so such a compound's gap is typically 0.6 to 1.1 eV too narrow, and can close."], "caution": "Some of these results are doubtful; see the notes after them.", "structure": {"cell": {"a": 7.382, "b": 7.361, "c": 10.425}, "sites": [["Cu", "4e", 0, 0.25, 0.6205], ["Sc", "4a", 0, 0, 0], ["Zr", "4c", 0.25, 0.25, 0.25], ["S", "8h", 0, 0.0054, 0.2487], ["S", "8i", 0.2434, 0.25, 0.0048]], "relaxed_in": "r²SCAN", "starting_structure": "a calculated one from the Alexandria database"}, "values": {"electron_mass_mₑ": 0.31, "electron_mass_in_the_lightest_direction_mₑ": 0.24, "electron_mass_in_the_heaviest_direction_mₑ": 0.36, "electron_density_of_states_mass_mₑ": 0.29, "effective_density_of_conduction_states_at_300_K_per_cm3": 3.9e+18, "hole_mass_mₑ": 0.66, "hole_mass_in_the_lightest_direction_mₑ": 0.53, "hole_mass_in_the_heaviest_direction_mₑ": 0.84, "hole_density_of_states_mass_mₑ": 0.93, "effective_density_of_valence_states_at_300_K_per_cm3": 2.3e+19}, "ground_state": {"method": "r²SCAN", "program": "dft", "energy_above_hull_meV_per_atom": 0, "magnetic_order": "none"}, "notes_on_the_results": {"notes": ["Electrons at 300 K, from the DFT code's levels in HSE06, without spin–orbit coupling, which in r²SCAN hardly moves the levels near the edge. The sums are on a k-mesh of 10,560 points, which is filled where there are carriers. HSE06's levels were found at 42 distinct points, and give a gap of 0.75 eV. The electrons lie in one valley at Γ.", "Over all their valleys, the conductivity mass is 0.24 mₑ along b, 0.35 along a and 0.36 along c, with a harmonic mean of 0.31. The density-of-states mass is 0.29 mₑ, and so the complexity factor is 0.9, which is that mass over the conductivity mass's harmonic mean in all three directions, both unrounded, to the power 3/2. Among the calculated states within 0.1 eV of the edge, the next band lies at least 0.37 eV higher at the same wavevector.", "Holes at 300 K, from the DFT code's levels in HSE06, without spin–orbit coupling, which in r²SCAN hardly moves the levels near the edge. The sums are on a k-mesh of 15,360 points, which is filled where there are carriers. HSE06's levels were found at 275 distinct points, and give a gap of 0.75 eV. The holes lie in one valley at Γ.", "Over all their valleys, the conductivity mass is 0.53 mₑ along a, 0.66 along c and 0.84 along b, with a harmonic mean of 0.66. The density-of-states mass is 0.93 mₑ, and so the complexity factor is 1.7, which is that mass over the conductivity mass's harmonic mean in all three directions, both unrounded, to the power 3/2. Somewhere among the calculated states within 0.1 eV of the edge, the band meets the next.", "These values aren't quite converged: between two k-meshes the masses differ by up to 6%, and the complexity factors by up to 6%."], "on_the_method": {"known_error": "We have no test on so narrow a gap, and in our tests on 15 crystals without moments and with gaps over 1 eV, HSE06's electron masses were typically 10% from the measured ones, while holes' are less sure."}}, "run_times": {"this_property": ["HSE06 single point, 2 runs (14 atoms, 4×4×4 k-mesh): 77 to 82 s each on 16 vCPUs.", "HSE06 single point with band energies, 32 runs (14 atoms, 4×4×4 k-mesh): from 1.7 min (bands at 3 k-points) to 7.2 min (bands at 16 k-points) on 16 vCPUs, summing to 2.2 h.", "r²SCAN single point with band energies, 2 runs (14 atoms, 3×3×3 k-mesh, bands at 30 k-points): 21 to 22 s each on 4 vCPUs (Intel Xeon).", "r²SCAN+SOC single point with band energies, 2 runs (14 atoms, 3×3×3 k-mesh, bands at 30 k-points): 47 to 51 s each on 32 vCPUs (AMD EPYC).", "Together these used 38 vCPU-hours."]}}